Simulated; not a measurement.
{"formula": "BaCaAgF7", "space_group": "P2_1/c", "property": "band gap and magnetic moments under pressure", "method": {"name": "r²SCAN, from cells of slightly less and more volume with the shape and atoms relaxed, at 0 K", "program": "dft", "known_error": "In our tests of r²SCAN on nine mostly stiff crystals without moments, the gap's dE/d ln V was on average 1.0 eV from the measured one and its dE/dP 7 meV per GPa, though a soft crystal's error per GPa can be many times that, and those tests say nothing of a magnet's slopes."}, "notes": ["The remaining notes are on the crystal's structure and ground state.", "r²SCAN can choose the wrong magnetic order, or give one to a crystal that really has none."], "caution": "Some of these results are doubtful; see the notes after them.", "structure": {"cell": {"a": 5.693, "b": 10.957, "c": 9.591, "beta": 91.37}, "sites": [["Ag", "4e", 0.1944, 0.1558, 0.2957], ["Ba", "4e", 0.2743, 0.6525, 0.5224], ["Ca", "4e", 0.2943, 0.072, 0.6409], ["F", "4e", 0.0017, 0.1941, 0.7239], ["F", "4e", 0.0835, 0.0536, 0.1269], ["F", "4e", 0.1113, 0.6088, 0.1021], ["F", "4e", 0.2844, 0.2387, 0.4829], ["F", "4e", 0.3442, 0.4925, 0.8994], ["F", "4e", 0.4125, 0.0169, 0.8519], ["F", "4e", 0.4958, 0.2455, 0.2245]], "relaxed_in": "r²SCAN", "starting_structure": "a calculated one from the Materials Project"}, "values": {"gap_slope_with_pressure_meV_per_GPa": -7.5, "gap_slope_with_log_volume_eV": 0.37, "least_direct_gap_slope_with_log_volume_eV": 0.32, "log_moment_slope_with_log_volume": 0.08, "hydrostatic_bulk_modulus_GPa": 50.1}, "ground_state": {"method": "r²SCAN", "program": "dft", "energy_above_hull_meV_per_atom": 48, "band_gap_eV": 1.25, "magnetic_order": "antiferromagnetic"}, "notes_on_the_results": {"notes": ["With 2% less and more volume (steps of 0.02 in ln V), and the shape and atoms relaxed, in the same magnetic order, the pressure changes by +1.06 and −0.95 GPa, which is a bulk modulus of 50.1 GPa. Each 1% of volume changes a by 0.47%, b by 0.23% and c by 0.30%, and the angles too.", "The r²SCAN gap changes by −7 meV when squeezed and by +8 meV when stretched, so dE/d ln V is 0.37 eV and dE/dP is −7.5 meV per GPa.", "The least direct gap changes by −6 meV when squeezed and by +7 meV when stretched, so its dE/d ln V is 0.32 eV and its dE/dP is −6.4 meV per GPa.", "The integral of the spin density's size, which is 0.22 μB per atom, changes by −0.17% when squeezed and by +0.16% when stretched, so d ln m/d ln V is 0.08.", "A slope of under 1 eV in the volume is within the method's error, so even its sign is unsure.", "The remaining notes are on the crystal's structure and ground state.", "The crystal's relaxation moved far from the starting structure.", "Without a U, the gap in r²SCAN of a compound with moments on an open d shell can be several times too narrow."]}, "run_times": {"this_property": ["r²SCAN relaxation in a fixed cell, 7 runs (40 atoms, 72 k-points, spin-polarised): from 1.9 min (1 step) to 5.4 min (5 steps) on 16 vCPUs (Intel Xeon), summing to 30 min.", "r²SCAN single point with band energies, 3 runs (40 atoms, 72 k-points, spin-polarised): from 4.1 min (bands at 74 k-points) to 4.8 min (bands at 73 k-points) on 16 vCPUs (Intel Xeon), summing to 13 min.", "Together these used 12 vCPU-hours."]}}